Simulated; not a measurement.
{"material": "amorphous P₀.₈Al₀.₂O₁.₄N₀.₆ on 4H-SiC", "family": "amorphous insulators on GaN and silicon carbide", "design": {"channel": "4H-SiC", "host": "P", "guest": "Al", "share": 0.2, "nitrogen": 0.3}, "method": "Our DFT code. PAW at 500 eV. The learned potential PET-MAD quenches ten periodic stacks of the insulator and the channel, and six cells of the glass alone, and r²SCAN then relaxes them, the stacks for up to about eight steps. The stacks line up the two sides' potentials. The glass's edges are medians over its cells, from PBE0 with 1/ε∞ of exact exchange, in a snapshot of PET-MAD's zero-point and 300 K vibrations, and the channel's from HSE06 with spin–orbit coupling. By our own rule, each edge of the glass lies beyond a tail of a few levels. VASP's r²SCAN gives ε∞, the channel's lattice and its spin–orbit shift.", "check_against_measurements": {"summary": "Barriers for holes were compared with 18 photoemission values from three groups, mostly of simple oxides on GaN. A change of insulator within one group's values was 0.63 eV off, against 1.03 eV for predicting no change, but among the metal oxides alone it was hardly better than predicting no change. Barriers for electrons failed the same check (1.6 eV off, no better than no change), and oxynitrides, the interface's own dipole and the other properties are unchecked.", "properties": {"barrier for holes": {"bar": "missed, with an error in a change of 0.63 eV, where 0.5 was allowed and predicting no change gives 1.03", "least_change_taken_as_resolved": "0.65 eV"}}, "failed": {"barrier for electrons": "an error in a change of 1.63 eV, against a bar of 0.50 and 1.60 for predicting no change"}}, "known_limit": "Against 12 measured cases on GaN and SiC, ten of this method's conduction edges were within about 0.8 eV, as often high as low. MgO's was about 3 eV too low, and that of an oxide of Al and Ti 1.5 eV too high. So a change in the barrier for electrons between insulators was no better than predicting none.", "no_result": "Only 2 of the 6 cells of the glass could be calculated.", "run_times": ["r²SCAN and HSE06 on the channel's crystal in our DFT code (8 atoms): 8 s on 16 vCPUs (Intel Xeon).", "melt, quench and vibrations of the glass with PET-MAD, 6 runs (120 atoms): 2,414 to 2,570 s each on 4 vCPUs (AMD EPYC).", "r²SCAN relaxation of the glass in our DFT code, 2 runs (120 atoms): 281 to 520 s each on 16 vCPUs (AMD EPYC).", "levels of the glass in our DFT code, once with HSE06 and twice with dielectric-dependent PBE0, 2 runs (120 atoms): 236 to 370 s each on 16 vCPUs (AMD EPYC).", "r²SCAN relaxation of the glass in our DFT code, with no result, 4 runs: 532 to 1,768 s each on 16 vCPUs (AMD EPYC).", "melt and quench of the insulator on the channel with PET-MAD, 10 runs (287 atoms): 1,392 to 2,006 s each on 16 vCPUs (AMD EPYC).", "r²SCAN relaxation of the stack in our DFT code, 10 runs (383 atoms): 243 to 437 s each on 16 vCPUs (AMD EPYC, Intel Xeon)."]}